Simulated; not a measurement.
{"formula": "Li2BrCl", "space_group": "P3m1", "property": "spin–orbit splittings at the band edges", "method": {"name": "r²SCAN with spin–orbit coupling", "program": "dft", "known_error": "In our tests on 11 semiconductors with no atom heavier than tellurium, r²SCAN's split-off energies were typically 5% under the measured ones (in Carrier and Wei, arXiv:cond-mat/0403409), while its gaps are usually too narrow, and its spin splittings have had only one test against measurement (Sakano et al., arXiv:1205.3005)."}, "notes": ["The bands, and so the gap, were made self-consistent with spin–orbit coupling, with no atom moved.", "The remaining notes are on the crystal's structure and ground state.", "The gap of a halide in r²SCAN is typically 25 to 35% too narrow, by our tests."], "values": {"r²SCAN_gap_without_the_coupling_eV": 5.8, "r²SCAN_gap_with_the_coupling_eV": 5.64, "valence_top_at": "Γ", "conduction_bottom_at": "Γ", "valence_split_off_energy_eV": 0.43, "valence_spin_splitting_meV": 0, "valence_spin_splitting_coefficient_α_eV_Å": "under 0.05", "conduction_spin_splitting_meV": 0, "conduction_spin_splitting_coefficient_α_eV_Å": "under 0.05"}, "structure": {"cell": {"a": 4.028, "c": 6.461}, "sites": [["Li", "1a", 0, 0, 0], ["Li", "1b", "1/3", "2/3", 0.4668], ["Br", "1a", 0, 0, 0.6047], ["Cl", "1b", "1/3", "2/3", 0.1019]], "relaxed_in": "r²SCAN", "starting_structure": "a calculated one, made by putting other elements into a structure from the Materials Project or the Crystallography Open Database and relaxing it with the learned potential PET-OMat"}, "ground_state": {"method": "r²SCAN", "program": "dft", "energy_above_hull_meV_per_atom": 8, "magnetic_order": "none"}, "notes_on_the_results": {"notes": ["Without the coupling, the valence edge at Γ has three levels within 294 meV. With it, the second pair of levels there lies 197 meV lower than the first, and the third 595 meV lower. That fits one threefold level which the crystal field has split, with a split-off energy of 426 meV, though the levels' orbitals weren't examined.", "Without the coupling, the conduction edge isn't a threefold level that lies clear of the other bands, so it gets no split-off energy.", "Spins at the valence edge: the band's two branches lie within 1 meV of each other. Near Γ they have no splitting that is linear in k, or one with a coefficient under 0.05 eV Å.", "Spins at the conduction edge: the band's two branches lie within 1 meV of each other. Near Γ they have no splitting that is linear in k, or one with a coefficient under 0.05 eV Å. The fit gives about 0.006, which is too small to be resolved here."]}, "run_times": {"this_property": ["r²SCAN+SOC single point with band energies (4 atoms, 144 k-points, with a search for the band edges over many further k-points): 6 s on 16 vCPUs (AMD EPYC)."]}}